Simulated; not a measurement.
{"formula": "KSnIO6", "space_group": "P312", "property": "effective masses", "method": {"name": "r²SCAN without spin–orbit coupling or phonons, as the bare bands' conductivity masses, averaged over each edge's carriers at 300 K", "program": "The DFT code and BoltzTraP2 26.3.1", "known_error": "We have no test on bands as narrow as its holes', whose masses depend strongly on the functional, and whose real carriers often hop as small polarons, while in our tests the electrons' masses of 12 semiconductors were 8% off HSE06's."}, "notes": ["A carrier's mass is the harmonic mean over directions.", "The distance to the next band is the least at one k-point, among the states within 0.1 eV of the edge.", "Coordinates of k are in the reciprocal axes of the conventional cell.", "The remaining notes are on the crystal's structure and ground state.", "The gap in r²SCAN is typically 20 to 30% too narrow, by our tests."], "structure": {"cell": {"a": 5.297, "c": 5.941}, "sites": [["K", "1a", 0, 0, 0], ["Sn", "1d", "1/3", "2/3", 0.5], ["I", "1f", "2/3", "1/3", 0.5], ["O", "6l", 0.3924, 0.0254, 0.6834]], "relaxed_in": "r²SCAN", "starting_structure": "a calculated one, made by putting other elements into a structure from the Materials Project or the Crystallography Open Database and relaxing it with the learned potential PET-OMat"}, "values": {"electron_mass_mₑ": 0.6, "electron_masses_by_direction_mₑ": {"in the ab plane": 0.51, "along c": 0.97}, "electron_density_of_states_mass_mₑ": 0.61, "effective_density_of_conduction_states_at_300_K_per_cm3": 1.2e+19, "conduction_bottom_at": "Γ", "distance_to_the_next_conduction_band_eV": 3.01, "hole_mass_mₑ": 16, "hole_masses_by_direction_mₑ": {"in the ab plane": 13, "along c": 29}, "hole_density_of_states_mass_mₑ": 20, "effective_density_of_valence_states_at_300_K_per_cm3": 2.3e+21, "valence_top_at": "near k = (0.66, −0.32, 0.24)", "distance_to_the_next_valence_band_eV": 0.0}, "ground_state": {"method": "r²SCAN", "program": "dft", "energy_above_hull_meV_per_atom": 28, "magnetic_order": "none"}, "run_times": {"this_property": ["r²SCAN single point with band energies, 4 runs (9 atoms, 81 k-points): from 7 s (bands at 1 k-point) to 23 s (bands at 143 k-points) on 4 vCPUs (Intel Xeon), summing to 56 s.", "r²SCAN single point with band energies, 2 runs (9 atoms, 81 k-points, bands at 320 k-points): 11 to 15 s each on 16 vCPUs (Intel Xeon).", "BoltzTraP2, band interpolation and Boltzmann transport (9 atoms, 4 bands, 211 irreducible k-points): 4 s on 4 vCPUs (AMD EPYC).", "Together these used 11 vCPU-minutes."]}}